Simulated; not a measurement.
{"material": "amorphous Hf₇₃Sr₁₈La₉ oxide", "family": "amorphous high-κ oxides", "design": {"base": "Hf", "second": "La", "second_percent": 9, "third": "Sr", "third_percent": 18, "fourth": null, "fourth_percent": 0, "nitrogen": 0}, "nominal_atomic_percent": {"Hf": 26.31, "La": 3.24, "O": 63.96, "Sr": 6.49}, "method": "One cell of this glass, which learned potentials quenched from the melt and DFT then relaxed. One cell's values scatter about the glass's. Springs kept the hot anions from pairing. So fast a quench leaves more disorder than a real glass has, and the composition may really crystallise or unmix. VASP then calculated the cells in r²SCAN+rVV10 at one k-point, without spin. A cell counts as relaxed if no force is over 0.15 eV/Å. A learned potential proposes how the ions follow a strain or a field, and directions in which it slides are pinned. That can leave one cell's modulus a fifth too high. The moduli are Voigt's averages, an upper bound. Neighbours are counted within 1.32 times the cation's usual distance to its three nearest anions, and their means are over the cations. The mean bond length averages each kind of bond's median. The formation energy is from the elements' crystals and molecules, whose runs had their own cutoff and k-meshes, with no correction. The electrons' responses are plain r²SCAN's. The spectrum is of independent electrons on a finer mesh, with the empty bands raised by HSE06's shift. Tauc's line is fitted where α is 30,000 to 200,000 per cm, and no gap is given where it ends well below the cells' lowest transitions. The index is at 633 nm, from ε∞ in a finite field, with that spectrum's dispersion.", "check_against_measurements": {"summary": "Against measurements on dense films and bulk glasses of oxides and oxynitrides, this method's mean error, and its root-mean-square error in a change, were: density 1% low and 5% (45 cases); Young's modulus 18% low and 21% (29 cases); index 1% high and 3% (34 cases); dielectric constant κ 3% low and 37% (76 cases); Tauc gap 13% low and 23% (31 cases, and 1 with no value). Over amorphous materials of all sorts, they were 1% high and 2% for 50 bond lengths, and 1% high and 13% for 53 coordination numbers. No formation energy or thermal conductivity was compared.", "properties": {"density": {"bar": "met", "least_change_taken_as_resolved": "12%"}, "Young's modulus": {"bar": "missed, with an error in a change of 21% (23% among films), against a bar of 11% and 64% for predicting no change", "least_change_taken_as_resolved": "26%"}, "refractive index": {"bar": "missed, with an error in a change of 4.1% among films, against a bar of 3.5% and 19% for predicting no change", "least_change_taken_as_resolved": "7%"}, "dielectric constant κ": {"bar": "missed, with an error in a change of 37% (45% among films), against a bar of 15% and 90% for predicting no change", "least_change_taken_as_resolved": "57%"}, "Tauc gap": {"bar": "missed, with an error in a change of 23%, against a bar of 9% and 39% for predicting no change", "least_change_taken_as_resolved": "26%"}, "mean bond length": {"bar": "missed, with an error in a change of 2.7% among films, against a bar of 2% and 22% for predicting no change", "least_change_taken_as_resolved": "4%"}, "mean coordination number": {"bar": "missed, with an error in a change of 13% (15% among films), against a bar of 10% and 69% for predicting no change", "least_change_taken_as_resolved": "17%"}}}, "atoms_in_the_cell": {"Hf": 26, "La": 4, "O": 64, "Sr": 6}, "density_g_per_cm3": 8.29, "youngs_modulus_gpa": 121.557, "mean_coordination": 6.5, "mean_bond_length_angstrom": 2.236, "formation_energy_ev_per_atom": -3.711, "static_dielectric_constant": 17.773, "refractive_index": 2.03, "tauc_gap_ev": 5.617, "bulk_modulus_gpa": 109.933, "shear_modulus_gpa": 46.194, "electronic_dielectric_constant": 4.006, "hse06_gap_between_levels_at_gamma_ev": 5.42, "failures": [], "structure_from_the_learned_potential": {"cubic_cell_side_angstrom": 11.106, "positions_angstrom": {"Hf": [[3.085, 9.125, 8.317], [7.952, 10.956, 0.696], [8.282, 0.047, 6.251], [9.625, 8.084, 0.796], [7.409, 5.336, 9.372], [6.359, 8.933, 9.641], [5.672, 1.069, 8.989], [1.475, 7.562, 2.976], [3.924, 10.619, 0.053], [5.842, 2.884, 0.77], [4.521, 3.86, 6.382], [3.661, 9.054, 5.101], [2.44, 3.776, 9.366], [7.565, 3.731, 5.975], [7.736, 5.428, 1.679], [0.269, 2.459, 7.016], [2.973, 1.061, 6.492], [8.683, 2.258, 9.079], [10.165, 5.277, 7.793], [9.882, 6.422, 4.429], [8.575, 9.253, 3.649], [2.767, 0.367, 2.988], [5.278, 8.522, 2.157], [1.241, 7.584, 10.085], [2.706, 2.768, 1.232], [1.849, 3.958, 4.173]], "La": [[0.365, 9.727, 5.552], [10.829, 4.795, 0.236], [6.086, 1.046, 3.772], [9.532, 8.535, 8.471]], "O": [[8.727, 6.34, 0.031], [9.153, 1.001, 10.693], [9.417, 3.46, 7.136], [10.779, 8.975, 10.437], [1.879, 5.477, 10.357], [0.678, 5.781, 3.634], [3.753, 4.571, 8.104], [4.308, 10.403, 2.084], [0.982, 0.949, 5.877], [5.888, 2.755, 5.294], [10.857, 6.479, 9.296], [4.281, 1.356, 10.449], [0.211, 3.471, 5.187], [2.374, 9.733, 10.216], [6.96, 3.951, 7.974], [3.965, 0.093, 4.718], [3.212, 5.046, 5.252], [10.768, 6.414, 6.285], [6.116, 6.746, 1.839], [2.61, 10.175, 6.623], [6.602, 4.718, 0.02], [4.708, 10.254, 8.883], [6.325, 10.829, 10.614], [6.805, 2.314, 10.134], [10.762, 8.294, 3.699], [2.32, 0.564, 1.008], [7.088, 10.216, 5.017], [7.317, 9.312, 7.935], [1.919, 9.805, 3.499], [9.836, 10.243, 7.065], [8.617, 4.868, 4.69], [4.912, 8.72, 0.106], [8.815, 7.105, 2.557], [1.6, 2.127, 3.018], [0.471, 7.229, 1.032], [1.082, 8.523, 8.121], [8.46, 6.363, 7.924], [6.423, 3.977, 2.384], [3.081, 2.656, 5.328], [9.426, 9.875, 1.742], [4.382, 2.01, 2.167], [4.617, 1.836, 7.458], [9.227, 4.173, 9.627], [1.257, 2.869, 10.897], [8.645, 7.888, 5.143], [0.855, 4.25, 8.021], [2.032, 1.999, 8.104], [6.975, 9.699, 2.355], [8.124, 8.981, 10.67], [5.171, 8.166, 4.184], [6.177, 6.94, 9.326], [4.196, 8.188, 6.82], [2.16, 7.783, 4.945], [7.142, 1.409, 1.684], [9.367, 4.215, 1.882], [7.481, 1.068, 7.888], [3.098, 7.374, 9.228], [3.977, 3.746, 11.05], [3.342, 7.504, 2.2], [9.573, 10.783, 4.46], [10.404, 1.462, 8.439], [2.677, 4.417, 2.358], [8.245, 1.85, 5.256], [5.949, 5.187, 5.811]], "Sr": [[0.474, 0.381, 10.342], [2.183, 6.358, 6.967], [9.867, 2.369, 3.533], [4.806, 5.531, 3.496], [4.35, 6.208, 10.977], [6.559, 7.511, 6.359]]}}, "structure_relaxed_by_dft": {"cubic_cell_side_angstrom": 11.056, "positions_angstrom": {"Hf": [[3.08, 9.083, 8.269], [7.895, 10.928, 0.699], [8.238, 0.004, 6.284], [9.578, 8.084, 0.802], [7.408, 5.346, 9.35], [6.325, 8.93, 9.594], [5.591, 1.096, 8.943], [1.475, 7.541, 2.951], [3.893, 10.589, 0.049], [5.842, 2.896, 0.826], [4.486, 3.828, 6.34], [3.651, 8.997, 5.062], [2.446, 3.69, 9.316], [7.534, 3.709, 5.953], [7.72, 5.426, 1.682], [0.24, 2.424, 6.965], [2.941, 1.046, 6.429], [8.589, 2.285, 9.032], [10.142, 5.238, 7.754], [9.86, 6.374, 4.406], [8.541, 9.212, 3.649], [2.738, 0.365, 2.99], [5.259, 8.499, 2.125], [1.264, 7.553, 10.05], [2.699, 2.739, 1.221], [1.821, 3.947, 4.133]], "La": [[0.366, 9.62, 5.561], [10.818, 4.794, 0.241], [6.081, 1.003, 3.784], [9.505, 8.467, 8.439]], "O": [[8.687, 6.352, 0.01], [9.088, 1.026, 10.647], [9.365, 3.447, 7.093], [10.736, 8.944, 10.391], [1.902, 5.43, 10.3], [0.673, 5.747, 3.584], [3.752, 4.526, 8.085], [4.271, 10.353, 2.08], [0.963, 0.918, 5.811], [5.853, 2.75, 5.248], [10.839, 6.447, 9.239], [4.068, 1.36, 10.267], [0.179, 3.46, 5.152], [2.359, 9.66, 10.17], [6.985, 3.886, 8.0], [3.958, 0.081, 4.691], [3.181, 5.014, 5.235], [10.748, 6.394, 6.252], [6.107, 6.731, 1.811], [2.604, 10.112, 6.574], [6.609, 4.692, 0.031], [4.708, 10.213, 8.811], [6.196, 10.826, 10.63], [6.729, 2.29, 10.124], [10.715, 8.26, 3.656], [2.286, 0.55, 1.017], [7.048, 10.138, 5.011], [7.298, 9.33, 7.885], [1.936, 9.718, 3.497], [9.824, 10.198, 7.079], [8.547, 4.872, 4.661], [4.879, 8.682, 0.085], [8.77, 7.102, 2.551], [1.557, 2.125, 2.981], [0.469, 7.205, 1.023], [1.082, 8.491, 8.066], [8.434, 6.332, 7.862], [6.397, 4.006, 2.419], [3.053, 2.624, 5.247], [9.387, 9.875, 1.748], [4.376, 1.959, 2.129], [4.567, 1.85, 7.391], [9.216, 4.18, 9.579], [1.235, 2.846, 10.843], [8.65, 7.86, 5.151], [0.866, 4.2, 7.978], [1.99, 1.945, 8.058], [6.938, 9.693, 2.344], [8.072, 8.993, 10.636], [5.164, 8.107, 4.147], [6.171, 6.945, 9.278], [4.188, 8.139, 6.785], [2.165, 7.697, 4.918], [7.167, 1.444, 1.734], [9.354, 4.223, 1.89], [7.4, 1.071, 7.859], [3.106, 7.332, 9.179], [3.999, 3.718, 11.03], [3.336, 7.479, 2.164], [9.53, 10.724, 4.484], [10.295, 1.453, 8.375], [2.697, 4.399, 2.346], [8.199, 1.815, 5.263], [5.929, 5.16, 5.843]], "Sr": [[0.457, 0.383, 10.25], [2.185, 6.312, 6.964], [9.82, 2.28, 3.491], [4.787, 5.543, 3.503], [4.344, 6.161, 10.915], [6.55, 7.479, 6.34]]}}, "run_times": ["melt and quench on the learned potential PET-MAD-S 1.6 (with VASP's single points, to correct its pressure), 6 runs (100 to 102 atoms): 7,534 to 17,167 s each on 4 vCPUs (AMD EPYC, Intel Xeon).", "r²SCAN+rVV10 relaxation in VASP, 6 runs (100 to 102 atoms): 457 to 2,252 s each on 16 vCPUs (AMD EPYC).", "r²SCAN response to a field in VASP, 4 runs (100 to 102 atoms): 1,398 to 3,715 s each on 16 vCPUs (AMD EPYC, Intel Xeon).", "r²SCAN+rVV10 force constants in VASP, 4 runs (100 to 102 atoms): 951 to 1,701 s each on 16 vCPUs (AMD EPYC).", "r²SCAN+rVV10 elastic constants in VASP, 6 runs (100 to 102 atoms): 1,255 to 2,387 s each on 16 vCPUs (AMD EPYC, Intel Xeon).", "HSE06 levels in VASP, 4 runs (100 to 102 atoms): 287 to 465 s each on 16 vCPUs (AMD EPYC, Intel Xeon).", "r²SCAN optical spectrum in VASP, 4 runs (100 to 102 atoms): 614 to 1,346 s each on 16 vCPUs (AMD EPYC, Intel Xeon)."]}